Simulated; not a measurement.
{"formula": "GeAs2O4", "space_group": "P2_1/c", "property": "point defect", "of": {"defect": "F on O's site", "site": ["O", "4e", 0.1661, 0.703, 0.5212]}, "method": {"name": "r²SCAN supercell at one k-point, searched from several starting structures in PBEsol, corrected for its size, and set against HSE06's band edges", "program": "VASP 6.6.1, with our DFT code for the band edges and the permittivity, and pydefect 0.10.1 for the correction"}, "notes": ["The remaining notes are on the crystal's structure and ground state.", "The gap in r²SCAN is typically 20 to 30% too narrow, by our tests."], "caution": "Some of these results are doubtful; see the notes after them.", "structure": {"cell": {"a": 6.948, "b": 11.802, "c": 5.835, "beta": 110.27}, "sites": [["Ge", "4e", 0.0034, 0.1766, 0.4376], ["As", "4e", 0.2713, 0.5867, 0.7144], ["As", "4e", 0.3775, 0.1403, -0.0005], ["O", "4e", 0.1661, 0.703, 0.5212], ["O", "4e", 0.1737, 0.2269, 0.8097], ["O", "4e", 0.2173, 0.0172, 0.972], ["O", "4e", 0.4613, 0.1056, 0.7471]], "relaxed_in": "r²SCAN", "starting_structure": "a guess, made by putting other elements into another crystal's structure, and relaxing or resizing it with learned potentials"}, "values": {"host_band_gap_eV": 3.98, "stable_charges": [1, 0, -1], "further_charges_may_be_stable": true, "transition_levels": [{"charges": "+1/0", "above_valence_band_eV": 1.82, "below_conduction_band_eV": 2.16}, {"charges": "0/-1", "above_valence_band_eV": 2.44, "below_conduction_band_eV": 1.54}], "formation_energy_with_fermi_level_at_valence_band_top_eV": {"+1": -0.65, "0": 1.17, "-1": 3.62}, "formation_energy_with_fermi_level_in_mid_gap_eV": 1.17, "growth_for_these_energies": {"favours_the_defect": "most", "chemical_potentials_from_elements_at_0_K_eV": {"F": -3.06, "O": -2.11}, "in_equilibrium_with": ["the phases into which the crystal would decompose, in its place", "elemental As", "solid As₂O₃ from the Materials Project", "solid AsOF from Alexandria"]}, "unpaired_electrons": {"+1": 0, "0": 1, "-1": 0}, "capture_of_a_carrier": {"charge_before": 1, "captures": "electron", "zero_phonon_line_eV": 2.16, "relaxation_energy_eV": 1.59, "mean_phonon_energy_meV": 27, "huang_rhys_factor": 59.6, "classical_barrier_to_nonradiative_capture_eV": 0.05, "emission_peak_if_radiative_eV": null, "emission_width_at_300_K_eV": null}}, "ground_state": {"method": "r²SCAN", "program": "our DFT code", "energy_above_hull_meV_per_atom": 147, "magnetic_order": "none"}, "notes_on_the_results": {"notes": ["Charges from +1 to −3 were calculated, in a supercell of 84 atoms whose images lie 10.5 Å apart. There, at one mean-value k-point, away from Γ, VASP relaxed 22 defect structures with PBEsol, and then, with r²SCAN, the best at each charge that the defect held. A relaxation stops, often at its first step in the second functional, once it is predicted to gain under 4 meV more in the first or 8 meV in the second, and that gain is counted. One that runs out of steps may have up to 50 meV left. The size correction (after Kumagai and Oba) uses a static permittivity of 7.8 to 16.6 by axis. Of three sites it is on the one that is lowest at a charge of +1, by 0.06 and 0.10 eV in PBEsol. Its other charges were started only there, and on another site its levels may differ. Of the four sites that O has, only three were calculated.", "Aligned by the mean electrostatic potential, HSE06's valence-band top lies 0.36 eV below r²SCAN's, and its conduction-band bottom 0.37 eV above r²SCAN's, whose gap is 3.25 eV with the supercell's settings. Unless it is said below, a deep level stays put while those edges move, so its depth changes by that edge's shift.", "At a charge of +1, it has 1 As at 1.90 Å and 1 Ge at 2.20 Å, where O had 1 As at 1.77 Å and 1 Ge at 1.91 Å. At a charge of 0, with one unpaired electron and 69% of the atoms' spin on one As, it has 1 Ge at 1.87 Å, where O had 1 As at 1.77 Å and 1 Ge at 1.91 Å (of which 1 As is now 2.81 Å away), and lies 0.5 Å off the site. At a charge of −1, it has 2 Ge at 2.06 to 2.38 Å, 1 As at 2.39 Å and 1 O at 2.43 Å, where O had 1 As at 1.77 Å and 1 Ge at 1.91 Å (of which 1 As is now 2.94 Å away), and lies 1.4 Å off the site, and one Ge atom has moved 0.7 Å towards the defect's site. At a charge of −3, it has 1 Ge at 1.84 Å, where O had 1 As at 1.77 Å and 1 Ge at 1.91 Å (of which 1 As is now 3.06 Å away), and lies 0.4 Å off the site, and one As atom has moved 1.2 Å away from the defect's site.", "These energies put the crystal 147 meV per atom above its competing phases of other formulas, so it is taken as level with them, which narrows the chemical potentials' range or fixes them.", "At a charge of +1 the defect can capture an electron from the conduction-band bottom, which frees 2.16 eV. The atoms then move, by 6.3 amu^½ Å in mass-weighted distance, and give 1.59 eV to phonons, so the emission peaks at 0.57 eV. Of that relaxation, 0.24 eV is the correction for the cell's size, mostly for the ions' polarisation beyond it. The motion and its forces are only those within the cell. By the forces that set off that motion, the phonons' mean energy is 27 meV, and so the Huang–Rhys factor is 60. That makes the band 0.49 eV wide at half its height in the cold, and 0.70 eV at 300 K. The two states' parabolas cross 0.05 eV up, which is the classical barrier to capture without light. Any error in HSE06's gap passes into these energies. Stiff modes rule the phonons' mean energy, so the Huang–Rhys factor is a lower bound. By these energies so much of what the capture frees goes to phonons that it would hardly give light, so its peak and width are only for information. The electron is taken from its band's edge, though by this method it first traps itself in this crystal, by 1.01 eV, which would lower the zero-phonon line by as much. In our tests in GaN, this method's emission peaks were 0.15 to 0.9 eV too low.", "At a charge of −3 at least one starting structure didn't settle, or rearranged the whole cell, and is left out.", "At a charge of −3, but for the move of the conduction-band bottom to HSE06's, electrons are bound hardly more deeply than in the perfect crystal, if at all, and may lie on the host. So that charge isn't counted. Whether a charge more negative than −1 is stable isn't known, since that turns on an energy that this method can't give.", "These numbers aren't settled, and are only for information. With the Fermi level at the valence-band top, the formation energy came out at 6.14 eV at a charge of −2 and 8.54 eV at −3. Counted from the valence-band top, the runs put the level (−1/−3) at 2.46 eV.", "F₂ and O₂ are taken as no richer than at 1000 K and 1 bar, and all else is at 0 K. With the Fermi level less than 0.65 eV above the valence-band top, or less than 0.37 eV below the conduction-band bottom, its energy is below zero, so it would form until it had pushed the Fermi level back. No growth is in equilibrium with so unstable a crystal. Its own atoms' chemical potentials are on average 0.15 eV higher than those that are used, and one element's may be many times that, which would shift the formation energies, but not the levels.", "Only the nearest neighbours are listed, so longer bonds may be left out. HSE06 often makes so wide a gap too narrow, by a few tenths of an eV or, in the widest, by over 2 eV, so levels may lie further from one edge or both than is given, and one just inside the true gap may be missed. The edges' error also passes into the formation energies of charged states, and of those with a shallow or localised carrier."], "on_the_method": {"known_error": "Twenty donors' levels were 0.15 eV from measured ones on average, but the seven deeper than 0.1 eV were 0.4 off and the worst 1.4; formation energies were 0.5 eV off for Schottky and Frenkel pairs, nearly all in halides, and a like calculation of neutral oxygen vacancies was 0.8 eV off."}}, "run_times": {"this_property": ["Our DFT code, r²SCAN single point (28 atoms, 24 k-points): 35 s on 4 vCPUs (Intel Xeon).", "Our DFT code, HSE06 single point with band energies (28 atoms, 12 k-points, bands at 4 k-points): 1.8 min on 16 vCPUs (AMD EPYC).", "Our DFT code, r²SCAN single point with band energies (28 atoms, 48 k-points, bands at 4 k-points): 14 s on 16 vCPUs (Intel Xeon).", "Our DFT code, r²SCAN DFPT Γ-point phonons, permittivity and Born charges with their ground state (28 atoms, 24 k-points, further k-points of its own for the field's response): 50 s on 16 vCPUs (AMD EPYC).", "pydefect, finite-size charge corrections, 24 runs: 2 to 4 s each on 4 vCPUs, summing to 59 s.", "Its runs, timed or not, include those on the perfect crystal, and any on an element, but not those behind its hull of competing phases."]}}